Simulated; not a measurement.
{"formula": "Cs2TlFeF6", "space_group": "Fm-3m", "property": "infrared spectrum", "method": {"name": "r²SCAN+U (U = 2.5 eV on Fe), from the harmonic vibrations at Γ and the Born charges, with those charges from Berry phases, and with the electronic permittivity in HSE06", "program": "dft", "known_error": "In our tests of r²SCAN on 200 measured infrared and Raman lines of 41 crystals, half of the frequencies were within 1.6% and nine in ten within 7%, soft ones worst, but no intensity was compared with a measurement; none of those tests was on a magnet."}, "notes": ["In our tests HSE06's electronic permittivity was 5% below the measured one in MnO, and 7 to 25% below PBEsol+U's in four oxides.", "By symmetry, the optical modes are A1g + Eg + 2T2g, seen in Raman spectra alone; 4T1u, seen in infrared spectra alone; and T1g + T2u, seen in neither.", "Only a few kinds of bond are examined in naming a mode's motion, so it may also stretch others.", "The magnetic order has less symmetry than the atoms, and the modes are averaged over its domains, so any splitting that it causes is left out.", "The lines are at their harmonic, transverse frequencies. Stability away from Γ wasn't calculated. Intensities are areas, averaged over directions and for a mole of the formula as it's written. A relative one has the largest as 100, and is null where symmetry forbids the line. Only the main shares of the kinetic energy are given.", "The values leave out spin–orbit coupling.", "The remaining notes are on the crystal's structure and ground state.", "In our tests on five chlorides and bromides, the gap in r²SCAN with a U was up to 1.5 eV too narrow. We have tested no fluoride, whose gap may be several eV too narrow.", "r²SCAN+U can choose the wrong magnetic order, or give one to a crystal that really has none."], "values": {"infrared_active_lines": 4, "strongest_line_cm-1": 422, "its_intensity_km_per_mol": 2253, "total_intensity_km_per_mol": 2992, "highest_polar_longitudinal_frequency_cm-1": 510, "lines": [{"frequency_cm-1": 32, "symmetry": "T1g", "relative_intensity": null, "raman_active": false, "kinetic_energy": "F 100%", "motion": "turns FeF₆ groups"}, {"frequency_cm-1": 58, "symmetry": "T2g", "relative_intensity": null, "raman_active": true, "kinetic_energy": "Cs 100%"}, {"frequency_cm-1": 61, "symmetry": "T1u", "relative_intensity": 2, "raman_active": false, "kinetic_energy": "Cs 55%, Tl 40%"}, {"frequency_cm-1": 83, "symmetry": "T1u", "relative_intensity": 26, "raman_active": false, "kinetic_energy": "F 55%, Tl 27%", "motion": "shifts FeF₆ groups"}, {"frequency_cm-1": 135, "symmetry": "T2u", "relative_intensity": null, "raman_active": false, "kinetic_energy": "F 100%", "motion": "bends FeF₆ groups"}, {"frequency_cm-1": 225, "symmetry": "T2g", "relative_intensity": null, "raman_active": true, "kinetic_energy": "F 100%", "motion": "bends FeF₆ groups"}, {"frequency_cm-1": 250, "symmetry": "T1u", "relative_intensity": 5, "raman_active": false, "kinetic_energy": "F 63%, Fe 36%", "motion": "bends FeF₆ groups"}, {"frequency_cm-1": 361, "symmetry": "Eg", "relative_intensity": null, "raman_active": true, "kinetic_energy": "F 100%", "motion": "stretches Fe–F antisymmetrically"}, {"frequency_cm-1": 422, "symmetry": "T1u", "relative_intensity": 100, "raman_active": false, "kinetic_energy": "F 60%, Fe 40%", "motion": "stretches Fe–F antisymmetrically"}, {"frequency_cm-1": 511, "symmetry": "A1g", "relative_intensity": null, "raman_active": true, "kinetic_energy": "F 100%", "motion": "stretches Fe–F symmetrically"}]}, "structure": {"cell": {"a": 9.226}, "sites": [["Cs", "8c", 0.25, 0.25, 0.25], ["Tl", "4a", 0, 0, 0], ["Fe", "4b", 0.5, 0.5, 0.5], ["F", "24e", 0.2889, 0, 0]], "relaxed_in": "r²SCAN+U (U = 2.5 eV on Fe)", "starting_structure": "a calculated one from the Materials Project"}, "ground_state": {"method": "r²SCAN+U", "program": "dft", "energy_above_hull_meV_per_atom": 0, "magnetic_order": "antiferromagnetic"}, "notes_on_the_results": {"notes": ["The Born charges, as means over directions and each element's atoms, are 1.34 for Cs, 1.82 for Tl, 3.67 for Fe and −1.36 for F. A line's dipole needn't follow from the mean Born charges, since their principal values run from −2.34 to −0.87 for F. A flat surface's strongest phonon polariton, at which the permittivity is −1, lies at 486 cm⁻¹."]}, "run_times": {"this_property": ["r²SCAN+U finite-difference Γ-point phonons with their ground state (20 atoms, 32 k-points, spin-polarised): 2.2 min on 16 vCPUs (Intel Xeon).", "r²SCAN+U single point with Berry-phase polarisation, 9 runs (20 atoms, 5×5×5 k-mesh, spin-polarised): 6 to 57 s each on 16 vCPUs, summing to 4.5 min.", "HSE06 single point (20 atoms, 16 k-points, spin-polarised): 28 s on 16 vCPUs (AMD EPYC).", "HSE06 DFPT permittivity and Born charges with their ground state (20 atoms, 16 k-points, spin-polarised): 6.1 min on 32 vCPUs (Intel Xeon).", "Together these used 5.2 vCPU-hours."]}}